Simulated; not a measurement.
{"what": "Modifying a surface, as before an etch: O replaced by 2 Cl, on bare α-MoO₃(010)", "coverage": "1 exchange in the cell, which is 0.8 per nm², or 1/9 for each (1×1) cell of the unreconstructed face", "series": "The coverage changes, through 1, 2, 4, 7 and 9 in the cell.", "method": "Plane-wave PAW DFT in our DFT code, with a smooth cutoff centred on 570 eV, a Γ-centred 2×2 mesh, a dipole correction, and Gaussian smearing of 0.02 eV, extrapolated to zero. Slabs and gases were relaxed in r²SCAN+rVV10. RPBE, rev-vdW-DF2 and HSE06 are single points on the r²SCAN+rVV10 structures and lattice, and of those only rev-vdW-DF2 has dispersion. The cell keeps the untreated lattice, so a modified layer can be strained. Energies have no zero-point, thermal or spin–orbit terms, and none is a barrier. Each slab's energy had a search for lower electronic states, spin-polarised ones included (a lighter one in HSE06). Each gas is the lowest of a few shapes, in each functional's own lowest spin, which needn't be the measured ground state.", "starting_surface": "Mo₁₈O₅₄, over 129.2 Å². The slab was cut from the bulk crystal, with one double layer of octahedra, of which the lower Mo and two in three of their O are held. The face's indices are those of the setting Pbnm. The slab is one sheet, which is too thin for a step that removes Mo.", "search": "Basin hopping with short anneals, on the learned potentials PET-MAD-XS and PET-MAD-S (1.6), which have no spin, tried 4,530 structures, with the added atoms on the surface, in its bonds and beneath it. The lowest structures with other added elements were also tried here, first on a learned potential. The surface's own atoms could move, but none was added or lost beyond the exchange, which fixes only the net composition. A structure didn't count if a molecule had come off, if two like added atoms had bonded, if one lay among the held atoms, or if it stood over 6 Å above the starting top. DFT calculated 16 of them and relaxed 13, with PET-MAD-S choosing the optimiser's steps. The lowest in this cell needn't be the real surface's form, nor one that it can reach.", "known_errors": "This surface's values haven't been checked against measurements. On elemental metals, r²SCAN+rVV10 overbound 14 measured adatoms by a mean 12% of their bonds (0.41 eV), and RPBE erred by 5%. Against nine measured enthalpies of reactions among main-group gases, the bare electronic energies were off by a mean 2% (0.16 eV) in r²SCAN+rVV10, 8% in RPBE, 5% in rev-vdW-DF2 and 2% in HSE06. Against four of tungsten's fluorides, which also lack spin–orbit coupling, r²SCAN+rVV10 overbound by a mean 7% (0.9 eV). Removal energies haven't been checked against measurements, and aren't etch rates. They can jump by several eV between coverages, with how well the hole heals. Of about 1,600 whose remaining atoms another calculation also reached, a fifth were over 10% lower with the rest in its lowest known form. RPBE's removal energies can be far below the others'. In one test each on Si, TiN and HfO₂, relaxing the slabs in RPBE at its own volume raised them by 1, 5 and 19% (up to 0.65 eV), which closed under a fifth of that difference. A second search, twice as hard and from another seed, ended over 0.05 eV a cell above or below the first in 3 of 78 plain overlayers, and in 33 of 76 rebuilt layers. Those 33 differed by a median 3% of the mean reaction energy (0.04 eV), and four by over 10%. On the same structures and one k-point, VASP differed from our DFT code by a mean 0.7% in both 173 reaction energies (0.01 eV) and 100 removal energies (0.03 eV). Lower structures can still have been missed. A rebuilt layer's shift of levels depends on the structure that its search ended in, which all the methods share. In 76 such layers a second search moved it by a mean 22% (0.24 eV) in r²SCAN+rVV10, and by up to 2 eV, with a change of sign. It moved 78 plain overlayers' shifts by a mean 4%, and seven of those by 0.05 to 0.5 eV.", "lowest_structure_in_r²SCAN+rVV10": "Back bonds broken in the cell, besides those of the atoms that were exchanged: 1. Added atoms that lie beneath a neighbour: 0.", "reaction_energies_eV (negative is downhill)": [{"reaction": "O(surface) + 2 HCl(g) → 2 Cl(surface) + H₂O(g)", "mean_from_the_starting_surface": {"r²SCAN+rVV10": 0.54, "RPBE": 1.06, "rev-vdW-DF2": 0.6, "HSE06": 0.92}, "methods_on_its_sign": "they agree"}, {"reaction": "O(surface) + Cl₂(g) → 2 Cl(surface) + 1/2 O₂(g)", "mean_from_the_starting_surface": {"r²SCAN+rVV10": 1.1, "RPBE": 1.61, "rev-vdW-DF2": 1.3, "HSE06": 1.58}, "methods_on_its_sign": "they agree"}], "the_modified_layer": {"about": "All in r²SCAN+rVV10, as means over each group. For the surface's own atoms, two numbers are the values before and after the modification. Bonds are judged by distance. A back bond joins two of the starting surface's atoms, other than H and terminal groups, and counts as broken once it's 25% longer or another atom has gone into it. ICOHP (more negative for a stronger covalent bond, and not a bond energy) and the bond order ICOBI come from our DFT code's own, still provisional projection, and compare only between bonds of the same elements. Bader's charges are left out where their basins are in doubt. Löwdin's depend on the projection, and show only trends.", "added_atoms": [{"atoms": "2 Cl, bonded to 1 Mo", "height_over_those_Å": 1.92, "Bader_charge_e": -0.42, "Löwdin_charge_e": -0.2, "Cl–Mo": {"length_Å": 2.263, "range_Å": [2.23, 2.29], "ICOHP_eV": -4.96, "ICOBI": 0.91}}], "lowest_and_highest_added_atom_over_the_starting_top_Å": [0.39, 0.63], "mean_distance_to_the_nearest_like_added_atom_Å": {"Cl": 3.19}, "the_surface's_atoms": [{"atoms": "2 Mo, bonded to 1 Cl of the added atoms", "rise_Å": 0.25, "Bader_charge_e": [2.8, 2.68], "change_of_Löwdin_charge_e": -0.1, "back_bonds_an_atom": {"before": 4.0, "kept": 3.5, "broken": 0.5, "new": {"O": 0.5}}, "kept_back_bonds": {"to": "O", "length_Å": [1.953, 1.947], "ICOHP_eV": [-5.64, -6.17], "ICOBI": [0.786, 0.908]}}], "broken_back_bonds_in_the_cell": 1}, "levels_eV": {"about": "The edges are the highest filled and lowest empty levels on the mesh, from the vacuum over the top face. The whole slab's are often states of its untreated back, so the upper half's take only levels with a third or more of their weight above about the starting slab's middle, and can jump by 1 eV or more as a level crosses that share. They are a thin slab's, which may be surface states, and aren't the bulk's ionisation energy or electron affinity.", "edges": {"r²SCAN+rVV10": {"before": {"whole_slab": [-8.9, -6.58], "upper_half": [-8.9, -6.58]}, "after": {"whole_slab": [-8.7, -6.37], "upper_half": [-8.72, -6.23]}}, "HSE06": {"before": {"whole_slab": [-9.62, -6.35], "upper_half": [-9.62, -6.35]}, "after": {"whole_slab": [-9.36, -6.13], "upper_half": [-9.36, -5.99]}}}, "rise_of_the_vacuum_level_over_the_held_atoms'_potential": {"r²SCAN+rVV10": -0.2, "RPBE": -0.19, "rev-vdW-DF2": -0.21, "HSE06": -0.2}}, "other_structures": {"others_that_r²SCAN+rVV10_relaxed_to_within_0.01_to_0.2_eV_a_cell": 5, "some_with_other_sites_or_bonds (which needn't be the next lowest)": [{"r²SCAN+rVV10_energy_above_this_one_eV_a_cell": 0.06, "added_atoms": "1 Cl bonded to 1 Mo; 1 Cl bonded to 2 Mo. Broken bonds of the surface's own: 0."}]}, "structure": {"about": "Relaxed in r²SCAN+rVV10, in Cartesian Å, and without its 35 deepest atoms.", "cell": [[11.036, 0.0, 0.0], [0.0, 11.71, 0.0], [0.0, 0.0, 26.0]], "added": ["Cl 9.09 3.43 8.86", "Cl 1.19 3.94 8.61"], "others": ["O 6.77 5.06 8.34", "O 4.59 7.96 8.24", "O 0.91 0.18 8.24", "O 8.30 7.93 8.22", "O 4.60 0.15 8.22", "O 8.25 0.15 8.21", "O 0.91 7.91 8.20", "O 4.33 3.93 8.17", "Mo 7.80 4.37 7.21", "Mo 4.61 8.09 6.58", "Mo 0.91 0.31 6.57", "Mo 8.25 0.42 6.57", "Mo 8.28 8.12 6.56", "Mo 4.59 0.29 6.55", "Mo 0.91 8.13 6.55", "Mo 4.49 4.20 6.53", "O 8.45 5.80 6.48", "O 8.16 2.15 6.47", "Mo 0.86 4.19 6.42", "O 4.53 5.95 6.37", "O 0.92 5.92 6.37", "O 0.87 9.87 6.37", "O 8.27 9.84 6.35", "O 0.99 2.03 6.34", "O 4.63 9.82 6.33", "O 4.55 2.01 6.30", "O 6.45 7.74 6.06", "O 10.23 3.87 6.05", "O 10.09 0.09 6.04", "O 2.75 11.66 6.03", "O 6.35 3.88 6.03", "O 2.75 7.84 6.03", "O 6.43 0.02 6.02", "O 10.12 7.81 6.01", "O 2.73 3.89 5.90", "O 0.92 3.94 4.26"]}, "run_times": ["r²SCAN+rVV10 relaxation of the starting surface in our DFT code, with other functionals' single points (72 atoms): 564 s on 16 vCPUs (AMD EPYC).", "r²SCAN+rVV10 relaxations of a gas in our DFT code, with other functionals' single points, 4 runs (2 to 3 atoms): 93 to 800 s each on 8 vCPUs (AMD EPYC).", "r²SCAN+rVV10 relaxations with the treatment undone, in our DFT code (72 atoms): 215 s on 16 vCPUs (Intel Xeon Platinum 8259CL).", "HSE06 single points in our DFT code, from r²SCAN+rVV10's states (72 atoms): 723 s on 32 vCPUs (AMD EPYC 9755).", "basin hopping on the learned potentials PET-MAD-XS and PET-MAD-S (1.6), 2 runs (73 atoms): 689 to 929 s each on 16 vCPUs (AMD EPYC).", "r²SCAN+rVV10 relaxations of a coverage's candidates in our DFT code, with other functionals' single points (73 atoms): 2,537 s on 16 vCPUs (Intel Xeon).", "relaxations with a learned potential, and not DFT, 2 runs (73 atoms): 2 s each on one shared H100.", "HSE06 single points in our DFT code, from r²SCAN+rVV10's states (73 atoms): 32 s on one H100."]}